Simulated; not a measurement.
{"formula": "PbSeCl", "space_group": "C2/m", "property": "orbital make-up of the electronic states", "method": {"name": "r²SCAN+rVV10, with Löwdin's projections of the states", "program": "our DFT code", "known_error": "In our tests on 61 crystals, our DFT code and VASP agreed within 0.05 eV on a centre and 1 point on a share nine times in ten, but another choice of orbitals often changes a share by 10 to 60% of itself, and typically moves a centre by 0.1 eV, or by 0.3 for an early metal's d and 0.7 for a metal's p."}, "notes": ["Our DFT code projects the states on free atoms' orbitals, made orthogonal by Löwdin's method, and our own script averages over energy, so counts and shares are approximate.", "A shell's centre is the mean energy of the middle 80% of its filled states, over all its element's atoms, and its marks are the means around their 10% and 90% points. Its count includes its share of the bonds, so a formally empty shell has one too.", "Energies are from the valence-band top, and states are counted down to −17 eV. A shell may have gaps between its marks, so its centre is a mean and needn't be a level. Weight in a distant band can pull a mark far out, and the centre too.", "The shares of the highest filled and the lowest empty state are means over any states that are degenerate with them. Those within 0.3 eV can differ, since a flatter band nearby can outweigh that state.", "The rest of the states lies in shells that aren't named, such as most elements' outer s, or in no orbital, as between the atoms.", "These states are calculated without spin–orbit coupling, which would split Pb 6p and Se 4p.", "The remaining notes are on the crystal's structure and ground state.", "Without spin–orbit coupling, the gap in r²SCAN+rVV10 of a compound of Pb, Bi or Po can be far wider than the real one, as it is in PbTe and Bi₂Te₃.", "With spin–orbit coupling a gap in r²SCAN+rVV10 is usually too narrow, so it needn't be nearer the real one than the gap without."], "values": {"filled_shells": {"Pb 6s": {"electrons_per_atom": 2.0, "centre_eV": -7.44, "lower_mark_eV": -9.1, "upper_mark_eV": -2.1}, "Pb 6p": {"electrons_per_atom": 1.4, "centre_eV": null, "lower_mark_eV": null, "upper_mark_eV": -1.0}, "Se 4p": {"electrons_per_atom": 4.3, "centre_eV": -2.8, "lower_mark_eV": null, "upper_mark_eV": -0.7}, "Cl 3p": {"electrons_per_atom": 5.5, "centre_eV": -3.28, "lower_mark_eV": -4.7, "upper_mark_eV": -2.2}}, "shares_within_0.3_eV_of_the_valence_band_top_percent": {"Se 4p": 61, "Pb 6p": 14, "Cl 3p": 13, "Pb 6s": 11, "the rest": 2}, "shares_within_0.3_eV_of_the_conduction_band_bottom_percent": {"Se 4p": 45, "Pb 6p": 33, "Cl 3p": 4, "Pb 6s": 1, "the rest": 17}, "shares_of_the_highest_filled_state_percent": {"Se 4p": 54, "Cl 3p": 15, "Pb 6p": 15, "Pb 6s": 14, "the rest": 2}, "shares_of_the_lowest_empty_state_percent": {"Se 4p": 47, "Pb 6p": 29, "Cl 3p": 3, "Pb 6s": 2, "the rest": 19}}, "structure": {"cell": {"a": 9.793, "b": 4.428, "c": 8.201, "beta": 95.5}, "sites": [["Pb", "4i", 0.1689, 0, 0.2351], ["Se", "4i", 0.3863, 0, 0.5326], ["Cl", "4i", 0.1335, 0, 0.8476]], "relaxed_in": "r²SCAN+rVV10", "starting_structure": "a calculated one from the Alexandria database"}, "ground_state": {"method": "r²SCAN+rVV10", "program": "our DFT code", "energy_above_hull_meV_per_atom": 57, "magnetic_order": "none"}, "notes_on_the_results": {"notes": ["Part of Pb 6p lies far down, among the s bands, which pull its lower mark down to −14.2 eV, and can pull its centre too, which comes out at −4.47 eV, so neither is given as a value.", "Part of Se 4p lies far down, among the s bands, which pull its lower mark down to −6.5 eV, so that isn't given as a value."]}, "run_times": {"this_property": ["Our DFT code, r²SCAN+rVV10 single point with density of states (6 atoms, 108 k-points, 1,372-point k-mesh for the density of states): 21 s on 16 vCPUs (Intel Xeon)."]}}